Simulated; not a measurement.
{"formula": "LaZnSbO", "space_group": "P4/nmm", "property": "point defect", "of": {"defect": "Li on Zn's site"}, "method": {"name": "r²SCAN supercell at one k-point, searched from several starting structures in PBEsol, corrected for its size, and set against HSE06's band edges", "program": "VASP 6.6.1, with our DFT code for the band edges and the permittivity, and pydefect 0.10.1 for the correction", "known_error": "Twenty-four acceptors' levels were 0.26 eV from measured ones on average, and mostly too deep; formation energies were 0.5 eV off for Schottky and Frenkel pairs, nearly all in halides, and a like calculation of neutral oxygen vacancies was 0.8 eV off."}, "notes": ["Charges from +1 to −1 were calculated, in a supercell of 48 atoms whose images lie 9.5 Å apart. There, at one mean-value k-point, away from Γ, VASP relaxed eight defect structures with PBEsol, and then, with r²SCAN, the best at each charge that the defect held. A relaxation stops, often at its first step in the second functional, once it is predicted to gain under 4 meV more in the first or 8 meV in the second, and that gain is counted. One that runs out of steps may have up to 50 meV left. The size correction (after Kumagai and Oba) uses a static permittivity of 24 to 26 by axis, from our DFT code's perturbation theory with r²SCAN. That functional gives this crystal a direct gap of only 0.20 eV, so the permittivity is a rough one, from a coarse k-mesh that avoids the points of high symmetry.", "O₂ is taken as no richer than at 1000 K and 1 bar, and all else is at 0 K.", "Only the nearest neighbours are listed, so longer bonds may be left out.", "The remaining notes are on the crystal's structure and ground state.", "With spin–orbit coupling a gap in r²SCAN is usually too narrow, so it needn't be nearer the real one than the gap without."], "caution": "Some of these results are doubtful; see the notes after them.", "structure": {"origin_choice": 2, "cell": {"a": 4.228, "c": 9.602}, "sites": [["La", "2c", 0.25, 0.25, 0.3796], ["Zn", "2a", 0.75, 0.25, 0], ["Sb", "2c", 0.25, 0.25, 0.8226], ["O", "2b", 0.75, 0.25, 0.5]], "relaxed_in": "r²SCAN", "starting_structure": "a calculated one from the Materials Project"}, "values": {"host_band_gap_eV": 0.58, "stable_charges": [0, -1], "transition_levels": [{"charges": "0/-1", "above_valence_band_eV": 0.01, "below_conduction_band_eV": 0.57, "kind": "shallow acceptor"}], "formation_energy_with_fermi_level_at_valence_band_top_eV": {"0": -0.14, "-1": -0.13}, "formation_energy_with_fermi_level_in_mid_gap_eV": -0.42, "growth_for_these_energies": {"favours_the_defect": "most", "chemical_potentials_from_elements_at_0_K_eV": {"Li": -0.96, "Zn": -0.31}, "in_equilibrium_with": ["solid La₂SbO₂ from our own calculations", "solid LiZnSb from the Materials Project"]}}, "ground_state": {"method": "r²SCAN", "program": "our DFT code", "energy_above_hull_meV_per_atom": 0, "magnetic_order": "none"}, "notes_on_the_results": {"notes": ["Its formation energy is below zero at every Fermi level, so either the crystal takes up this defect in bulk, or a competing phase that would limit it isn't listed.", "Aligned by the mean electrostatic potential, HSE06's valence-band top lies 0.17 eV below r²SCAN's, and its conduction-band bottom 0.23 eV above r²SCAN's, whose gap is 0.19 eV with the supercell's settings. Spin–orbit coupling is left out, and may narrow that gap by up to a few tenths of an eV. Unless it is said below, a deep level stays put while those edges move, so its depth changes by that edge's shift.", "The level (0/−1) is shallow: no deeper state of its hole was found by a search that began in PBEsol, and a hydrogen-like model with a calculated band mass of 0.55 free-electron masses binds it by roughly 0.012 eV.", "At a charge of −1, it has 4 Sb at 2.72 Å and 4 Zn at 2.92 Å, where Zn had 4 Sb at 2.71 Å and 4 Zn at 2.99 Å.", "The remaining notes are on the crystal's structure and ground state.", "In r²SCAN, a gap as narrow as this crystal's is often half the real one, or less."]}, "run_times": {"this_property": ["Our DFT code, r²SCAN single point (8 atoms, 64 k-points): 8 s on 4 vCPUs (Intel Xeon).", "Our DFT code, HSE06 single point (8 atoms, 147 k-points): 2.0 min on 16 vCPUs (Intel Xeon).", "Our DFT code, HSE06 single point with band energies, 5 runs (8 atoms, 147 k-points): from 2.5 min (bands at 5 k-points) to 4.9 min (bands at 9 k-points) on 16 vCPUs (Intel Xeon), summing to 19 min.", "Our DFT code, r²SCAN single point with band energies (8 atoms, 147 k-points, bands at 4 k-points): 11 s on 4 vCPUs (Intel Xeon).", "Our DFT code, r²SCAN DFPT permittivity and Born charges with their ground state (8 atoms, 75 k-points): 5.6 min on 4 vCPUs (Intel Xeon).", "Our DFT code, r²SCAN DFPT Γ-point phonons with their ground state (8 atoms, 75 k-points): 6.2 min on 16 vCPUs (Intel Xeon).", "pydefect, finite-size charge corrections, 7 runs: 2 s each on 4 vCPUs, summing to 14 s.", "Its runs, timed or not, include those on the perfect crystal, and any on an element, but not those behind its hull of competing phases."]}}